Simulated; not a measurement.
{"formula": "Mg6IrAg2", "space_group": "P-3m1", "property": "optical response and colour of a metal", "method": {"name": "r²SCAN", "program": "dft", "known_error": "In our tests on 21 metals, its reflectance near 633 nm missed the measured one by 4 percentage points in the median, but by 19 to 28 in copper, TiN and AuAl₂, and in an earlier test by 38 in VN."}, "notes": ["The spectrum is that of independent particles, without local fields or spin–orbit coupling. The free electrons' damping isn't calculated, but taken as 0.1 eV. The transitions between bands are smeared by 0.1 eV, and their lifetimes, which would smooth peaks and dips, are left out.", "A reflectance is a flat surface's at normal incidence, and the colour is that of its mirror reflection in daylight. They and ε are means over polarisations. The film is free-standing and has that mean ε, and the sunlight is AM1.5G. The sphere is far smaller than the wavelength, and a value for a range is a mean over photon energy.", "r²SCAN puts the filled d bands of Ag too high, so any transitions from them begin too low, in a true metal by some tenths of an eV.", "The lowest plasmon is taken as the first energy at which ε₁ rises through zero with an ε₂ under 2, or under 5 if that zero is sharp. The strongest peak of energy loss can lie far higher. Over 8 eV ε₁ often grazes zero, so the plasmon can be many eV wide, and another zero could have counted. Its energy hasn't been tested against measurement."], "values": {"unscreened_plasma_energy_of_free_electrons_eV": 6.2, "least_unscreened_plasma_energy_over_polarisations_eV": 6.01, "polarisation_of_plasmon_and_onset": "none, as they are those of the mean ε", "lowest_plasmon_eV": 10.92, "interband_onset_eV": null, "reflectance_percent": {"450 nm": 70, "550 nm": 71, "633 nm": 74, "650 nm": 73}, "permittivity_at_633_nm": {"ε1": -18, "ε2": 20}, "interband_ε2": {"0.5 eV": 58, "0.75 eV": 58, "1 eV": 28, "1.25 eV": 24, "1.5 eV": 26, "2 eV": 18, "3 eV": 7.5, "5 eV": 2.7}, "plasmonic_quality_−ε1/ε2_at_633_nm": 0.91, "colour_CIELAB": {"L*": 88, "a*": 1, "b*": 1, "C*": 2}, "sunlight_absorbed_by_an_opaque_piece_percent": 26, "daylight_through_a_10_nm_film_percent": 24, "width_of_hyperbolic_range_eV": 0.0, "absorption_of_a_small_sphere_in_water_um2_per_um3": {"400 to 700 nm": 15, "700 to 1350 nm": 3.8}, "mean_interband_ε2_from_800_to_2500_nm": 38}, "structure": {"cell": {"a": 4.667, "c": 8.725}, "sites": [["Mg", "2c", 0, 0, 0.3005], ["Mg", "2d", "1/3", "2/3", 0.085], ["Mg", "2d", "1/3", "2/3", 0.4431], ["Ir", "1a", 0, 0, 0], ["Ag", "2d", "1/3", "2/3", 0.7674]], "relaxed_in": "r²SCAN", "starting_structure": "a calculated one from the Alexandria database"}, "ground_state": {"method": "r²SCAN", "program": "dft", "energy_above_hull_meV_per_atom": 100, "magnetic_order": "none"}, "notes_on_the_results": {"notes": ["The free electrons' plasma energy is 6.20 eV (6.3 across c and 6.0 along c). With the transitions between bands, the lowest plasmon lies at 10.92 eV, where the mean ε₁ rises through zero and ε₂, with the free electrons' part, is 1.0.", "The mean ε₂ of the transitions between bands is already over 1 at 0.3 eV, the lowest energy that is looked at, so no onset is given. A clear window, in which it stays under 1 just above the plasmon, is looked for only where the plasmon lies under 5 eV.", "The absorption of a small sphere of it in water has no strong, clear peak between 0.5 and 5 eV, but rises to 188 μm² per μm³ by 5 eV. The sphere's plasmon needs ε₁ near −3.5 and a small ε₂."]}, "run_times": {"this_property": ["r²SCAN single point with independent-particle optics (9 atoms, 405 k-points, 114 bands, k·p interpolation between the k-points): 66 s on 4 vCPUs (Intel Xeon)."]}}